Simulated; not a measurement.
{"what": "the C 1s and N 1s XPS lines at a defect", "defect": "C in place of Si (an antisite)", "place": "2.3 Å into the 4H-SiC from interface 2, 4H-SiC(11-20) under nitrided SiO₂", "stack": "nitrided SiO₂ on 4H-SiC(11-20)", "series": ["XPS lines: C on the Si site of 4H-SiC in a stack of nitrided SiO₂ on 4H-SiC(11-20), by its depth at interface 2, 4H-SiC(11-20) under nitrided SiO₂"], "model": "The clean cell has 251 atoms and is 10.7 × 10.1 Å in the plane. It repeats 15 Å of 4H-SiC and 12 Å of amorphous SiO₂, with no vacuum. In the plane the 4H-SiC has r²SCAN's lattice constant (a = 3.078 Å). The film is one small, fully bonded network of about 2.3 g/cm³, which stands in for the glass. Each face has seven Si–O and one C–Si bonds to the film, with six threefold N atoms in place of C. The cell is one of 48 networks that were annealed by switching bonds under a model of springs, with four H atoms on chosen sorts of site. The learned potential PET-MAD relaxed the lowest, and r²SCAN chose among eight for a low energy, a clean gap, a small field in the channel and a usual density. The cell was aged until 47 anneals and pushes with PET-MAD proposed nothing that r²SCAN put 0.01 eV lower. r²SCAN then relaxed its atoms and its period. A real interface has many local structures, and this is only one.", "method": "XPS binding energies by ΔSCF in VASP 6.6.1, with plane waves to 420 eV and PAW potentials, in the screened hybrid HSE06, the meta-GGA r²SCAN and the GGA PBEsol, each self-consistent. A binding energy is the total energy with one core electron taken from one atom, less the ground state's, with the atoms held. The valence electrons relax about the hole. The hole is spherical and has no spin, and the other core electrons are frozen, so there are no multiplets, spin–orbit splittings, satellites or widths. The structures were relaxed beforehand in our DFT code's HSE06. The runs have the one k-point (¼, ¼, ¼). The electron leaves the cell, and the hole's periodic images are removed by this study's own solution of Komsa and Pasquarello's model, with the layers' calculated optical permittivities. That leaves a lone hole at its nearest interface, with the thick layer on each side going on for ever, and with any layer of under 8.5 Å between them as it is. No layer has free carriers. The defect has the lowest form that a search found near its site, from starts that were built by rule or proposed by learned potentials. It's named as it was built, and its bonds show what it became. Only a few of the added and near atoms have a hole. Most near ones were picked for a bond to an added atom or for the largest change of their potential in our DFT code, so they aren't typical. Each charge has the spin that a search for lower electronic states found in our DFT code, and keeps it with the hole. Of the charges that stayed at the defect, those given are up to three that HSE06 has lowest as the Fermi level crosses the gap of 4H-SiC, with the one at its top, and the neutral one of a bare O vacancy. None under −4 was tried, and those over +4 only for some impurities and added protons. The defect's own images are removed by that model too, with static permittivities, and its cell is lined up with the clean stack at the far atoms. The PAW files are C, H, N, O and Si_GW. VASP's warning from BRMIX comes once, as a charged cell's run starts from neutral atoms' densities, and is harmless there. Where mixing didn't settle, a run went on by direct minimisation, and any error from FEXCP is that first try's.", "known_errors": "Against measurements, this study's HSE06 values (r²SCAN's at metals) were off on average by 0.32 eV (28.4%) in 55 shifts of atoms at interfaces or defects (with the right sign in 50 of the 51 of 0.3 eV or more), 0.33 eV (12.1%) in 16 shifts between layers (with the right sign in 16 of the 16 of 0.3 eV or more) and 0.42 eV (42% of a typical shift of 1 eV) in 38 lines counted from another element's or from a metal's Fermi level. Our marks are 25% with nine right signs in ten for each of the first two groups, and 0.5 eV for the third. By those, the first misses. Without GeO₂'s values, whose miss led us to change Ge's PAW file, the first group was 0.29 eV (26.6%) off, and the first misses. 49 more measured values have no calculated one. A measured peak's assignment to a bonding is itself often inferred, and some were measured on another shell, as Ga's and Ge's 3d. As a test of the frozen core, HSE06's shifts between gas molecules were set against all-electron ΔSCF in PySCF: C 1s was, on average over 6 shifts, 0.09 eV (2%) off, mostly too large; N 1s was, on average over 5 shifts, 0.07 eV (2%) off. In r²SCAN, a cell of twice the area moved six shifts in three clean stacks by up to 0.04 eV (4% of a shift of 1 eV), and a 4 × 4 mesh of k-points by up to 0.01. A shift between two layers includes this model's interface dipole. Its error can only be judged from the band offsets, which have the functional's own error too. Over this study's defects the size checks average 0.02, 0.03 and 0.07 eV at charges 0, ±1 and ±2 (about 9, 3 and 6% of the initial-state changes), though far-reaching forms have none. At ±3 and ±4, where few have one, the correction for the defect's images averages 0.4 eV (25%). No higher charge has one, so those are the least sure. ", "conventions": "A shift is positive where the binding energy is higher, and counts from a layer's mean line in the clean stack: C 1s from that of the 4H-SiC. A mean line is that of the layer's regular inner atoms, with their mean initial state and the mean screening of up to three of them. A shift's initial-state part is that of the core's Kohn–Sham level in the ground state, and its final-state part is the rest, which comes from how the hole is screened. Each binding energy is calculated as a difference from the same line in a gas, and put on an absolute scale by the measured C 1s at 290.91 eV in CH₄ (as given in Huang, J. Chem. Theory Comput., 20, 7990, 2024) and N 1s at 405.56 eV in NH₃ (as given in Huang, J. Chem. Theory Comput., 20, 7990, 2024). A shift uses no measured value. The valence edge of 4H-SiC is its bulk's, at the layer's middle in the clean stack, in each functional's own bands, and a crystal's includes spin–orbit coupling. Its distance from this cell's last filled level is our DFT code's, with r²SCAN's for PBEsol. A measurement from the Fermi level is higher by that level's height over the edge. An IAO charge is an atom's charge in our DFT code's intrinsic atomic orbitals, in HSE06, without the hole. Atoms keep their numbers in the clean stack. A depth counts from the plane that divides two layers, which an interface's own atoms can lie on either side of. Both interfaces are 4H-SiC(11-20) under nitrided SiO₂. Added atoms follow the last. A change is an atom's binding energy with the defect, less its own in the clean stack. Places in Å count from the defect's centre, with z across the layers. A size check is what a cell of twice the area, relaxed again, would add to a line's initial-state part, going by the potential at that atom in our DFT code's HSE06. The values don't include it.", "mean_lines_of_the_clean_stack": [{"line": "C 1s", "layer": "4H-SiC", "inner_atoms": 48, "of_which_a_hole_counts_in_the_mean": 1, "shift_eV": "the zero", "C 1s binding energy from the valence edge of 4H-SiC, eV": {"HSE06": 281.51, "r²SCAN": 281.8, "PBEsol": 282.26}, "standard_deviation_of_their_initial_state_shifts_in_PBEsol_eV": 0.06, "slope_of_the_layer's_initial_state_shifts_along_z_in_PBEsol_eV_per_nm": 0.0, "part of the line that is screening by the other layers, in the continuum model, eV": 0.04}], "the_same_atoms_in_the_clean_stack": [{"atom": "C44", "place": "3.8 Å into the 4H-SiC from interface 2", "bonds_angstrom": {"Si63": 1.872, "Si31": 1.884, "Si37": 1.889, "Si43": 1.901}, "iao_charge": -1.08, "C 1s shift, eV": {"HSE06": -0.01, "r²SCAN": -0.01, "PBEsol": -0.02}, "parts_of_PBEsol's_shift_eV": {"initial_state": -0.06, "final_state": 0.04}}, {"atom": "N12", "place": "0.9 Å into the 4H-SiC from interface 2", "bonds_angstrom": {"Si5": 1.741, "Si11": 1.763, "Si31": 1.77}, "bond_angles_degrees": [115, 116, 116], "iao_charge": -1.08, "N 1s binding energy from the valence edge of 4H-SiC, eV": {"HSE06": 396.13, "r²SCAN": 396.51, "PBEsol": 396.84}}], "with_the_defect": [{"charge": "0", "net_spin_moment_mu_B": 0, "Fermi levels at which our DFT code's HSE06 has it lowest of the charges that stayed at the defect, in eV over the valence edge of 4H-SiC where that layer comes nearest, in a gap of 3.13 eV": [0.0, 3.13], "place": "2.3 Å into the 4H-SiC from interface 2", "new_bonds_angstrom": {"N12–C252": 1.56, "C24–C252": 1.67, "C32–C252": 1.71, "C44–C252": 1.63}, "atoms_with_a_hole": [{"atom": "C252", "which": "added", "place": "2.3 Å into the 4H-SiC from interface 2", "bonds_angstrom": {"N12": 1.557, "C44": 1.628, "C24": 1.671, "C32": 1.708}, "iao_charge": 0.19, "C 1s shift, eV": {"HSE06": 4.3, "r²SCAN": 4.23, "PBEsol": 4.04}, "parts_of_PBEsol's_shift_eV": {"initial_state": 3.95, "final_state": 0.09}, "size_check_eV": -0.01}, {"atom": "C44", "which": "bonded to the added C", "place": "3.6 Å into the 4H-SiC from interface 2", "bonds_angstrom": {"C252": 1.628, "Si63": 1.909, "Si37": 1.939, "Si43": 1.949}, "iao_charge": -0.76, "C 1s shift, eV": {"HSE06": 0.7, "r²SCAN": 0.67, "PBEsol": 0.65}, "parts_of_PBEsol's_shift_eV": {"initial_state": 0.7, "final_state": -0.05}, "change_eV": {"HSE06": 0.71, "r²SCAN": 0.69, "PBEsol": 0.66}, "parts_of_PBEsol's_change_eV": {"initial_state": 0.76, "final_state": -0.1}, "size_check_eV": -0.02}, {"atom": "N12", "which": "bonded to the added C", "place": "1.1 Å into the 4H-SiC from interface 2", "bonds_angstrom": {"C252": 1.557, "Si5": 1.772, "Si11": 1.801}, "bond_angles_degrees": [109, 120, 120], "iao_charge": -0.83, "N 1s binding energy from the valence edge of 4H-SiC, eV": {"HSE06": 396.51, "r²SCAN": 396.86, "PBEsol": 397.21}, "change_eV": {"HSE06": 0.38, "r²SCAN": 0.35, "PBEsol": 0.37}, "parts_of_PBEsol's_change_eV": {"initial_state": 0.54, "final_state": -0.17}, "size_check_eV": -0.02}], "near_atoms_angstrom": {"C252": [0.0, 0.0, 0.0], "N12": [0.88, -0.56, -1.15], "C44": [0.73, -0.53, 1.35], "C24": [-1.57, -0.56, -0.07], "C32": [-0.03, 1.71, -0.06], "Si5": [2.5, 0.09, -1.42], "Si11": [0.89, -2.33, -1.51], "Si37": [2.59, 0.02, 1.46], "Si43": [0.8, -2.48, 1.44], "Si63": [-0.07, 0.03, 2.99], "Si19": [1.71, 2.5, -0.05], "Si45": [-2.66, 0.02, 1.47], "Si47": [-0.93, 2.5, 1.48], "Si23": [-1.8, -2.48, -0.04], "Si13": [-2.69, 0.03, -1.5], "C30": [-0.08, -3.15, -0.12], "Si15": [-0.97, 2.61, -1.5]}, "PBEsol's initial-state changes of the near atoms' lines, with no hole, eV": {"N12 1s": 0.54, "C44 1s": 0.76, "C24 1s": 0.77, "C32 1s": 0.74, "Si5 2p": 0.05, "Si11 2p": 0.07, "Si37 2p": 0.07, "Si43 2p": 0.04, "Si63 2p": 0.0, "Si19 2p": -0.05, "Si45 2p": 0.02, "Si47 2p": -0.02, "Si23 2p": 0.03, "Si13 2p": -0.04, "C30 1s": -0.12, "Si15 2p": 0.08}}], "agreement_of_the_functionals_on_the_changes": {"margin": 0.1, "all methods": {"on_each_atom's_sign": {"agree": 2, "disagree": 0}, "on_each_pair's_order": {"agree": 1, "disagree": 0}}, "r²SCAN against HSE06": {"on_each_atom's_sign": {"agree": 2, "disagree": 0}, "on_each_pair's_order": {"agree": 1, "disagree": 0}, "mean_difference": -0.025, "mean_absolute_difference_as_percent_of_the_mean_size": 4.6, "mean_absolute_difference_in_changes_between_atoms_as_percent_of_their_mean_size": 3.0}, "PBEsol against HSE06": {"on_each_atom's_sign": {"agree": 2, "disagree": 0}, "on_each_pair's_order": {"agree": 1, "disagree": 0}, "mean_difference": -0.03, "mean_absolute_difference_as_percent_of_the_mean_size": 5.5, "mean_absolute_difference_in_changes_between_atoms_as_percent_of_their_mean_size": 12.1}}, "median minutes for one hole on 32 CPUs, with each functional starting from the last one's orbitals": {"PBEsol": 2.7, "r²SCAN": 3.5, "HSE06": 13.7}, "run_times": ["single points of the ground state in VASP, in PBEsol, then r²SCAN, then HSE06, 2 runs (251 atoms): 1,180 to 1,236 s each on 32 vCPUs (AMD EPYC).", "single points with a core hole in VASP, in PBEsol, then r²SCAN, then HSE06, 6 runs (251 atoms): 909 to 1,835 s each on 32 vCPUs (AMD EPYC, Intel Xeon)."]}